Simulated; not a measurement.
{"formula": "Sr(HF2)2", "space_group": "Fddd", "property": "electric field gradients and quadrupole couplings", "method": {"name": "r²SCAN", "program": "dft", "known_error": "In our tests on 74 crystals, 83 quadrupole couplings of various elements lay typically 10% from the measured ones, and within 25% four times in five, though small ones can be far off."}, "notes": ["The gradients are for atoms at rest. Vzz is the tensor's principal value of largest size. A coupling is the size of eQVzz/h, for the isotope's tabulated quadrupole moment Q (Stone, IAEA, INDC(NDS)-0833, 2021).", "Our tests had no ²H.", "The remaining notes are on the crystal's structure and ground state.", "The gap of a halide in r²SCAN is typically 25 to 35% too narrow, by our tests."], "structure": {"origin_choice": 2, "cell": {"a": 5.701, "b": 10.721, "c": 11.278}, "sites": [["Sr", "8a", 0.125, 0.125, 0.125], ["H", "16g", 0.125, 0.125, 0.5022], ["F", "32h", 0.0299, 0.3083, 0.9964]], "relaxed_in": "r²SCAN", "starting_structure": "a calculated one, made by putting other elements into a structure from the Materials Project or the Crystallography Open Database and relaxing it with the learned potential PET-OMat"}, "values": {"sites": {"Sr": {"Vzz_1e21_V_per_m2": 1.71, "asymmetry": 0.08, "isotope": "87Sr", "quadrupole_coupling_size_MHz": 12.6, "highest_NQR_line_MHz": 2.1}, "H": {"Vzz_1e21_V_per_m2": 0.87, "asymmetry": 0.0, "Vzz_axis": "towards a neighbouring F", "isotope": "2H", "quadrupole_coupling_size_MHz": 0.06, "highest_NQR_line_MHz": 0.045}, "F": {"Vzz_1e21_V_per_m2": 10.7, "asymmetry": 0.27}}}, "ground_state": {"method": "r²SCAN", "program": "dft", "energy_above_hull_meV_per_atom": 0, "magnetic_order": "none"}, "notes_on_the_results": {"notes": ["Among the atoms of H, Vzz lies along 2 different directions."]}, "run_times": {"this_property": ["r²SCAN single point with electric field gradients (14 atoms, 240 k-points): 11 s on 4 vCPUs (Intel Xeon)."]}}